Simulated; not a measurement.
{"formula": "Mg2SiO4", "space_group": "I-42d", "property": "Bader charges", "method": {"name": "r²SCAN, with Bader's analysis of the density", "program": "our DFT code", "known_error": "In our tests on over 100 crystals, our DFT code's and VASP's mean charges of an element differed by 0.01 e in the median, and by about 0.3 e at most, in perchlorates, where our DFT code's match a calculation with all the electrons."}, "notes": ["A Bader charge is not an oxidation state: in a salt it's usually smaller, and in an alloy it also counts how the atoms share the space.", "Our own script averages the atoms' charges, and gives any maximum of the density on a bond between two like atoms of a non-metal or metalloid to those atoms.", "The remaining notes are on the crystal's structure and ground state.", "The gap in r²SCAN is typically 20 to 30% too narrow, by our tests."], "structure": {"cell": {"a": 6.933, "c": 6.442}, "sites": [["Mg", "8d", 0.3146, 0.25, 0.125], ["Si", "4a", 0, 0, 0], ["O", "16e", 0.016, 0.1992, 0.8652]], "relaxed_in": "r²SCAN", "starting_structure": "a calculated one from the Alexandria database"}, "values": {"mean_charges_e": {"Mg": 1.76, "Si": 3.31, "O": -1.71}, "mean_basin_volumes_Å3": {"Mg": 5.0, "Si": 2.7, "O": 16.2}}, "ground_state": {"method": "r²SCAN", "program": "our DFT code", "energy_above_hull_meV_per_atom": 59, "magnetic_order": "none"}, "notes_on_the_results": {"notes": ["The remaining notes are on the crystal's structure and ground state.", "The crystal lies 59 meV per atom above another structure of this formula, a measured one (COD 9014297) in space group Pnma."]}, "run_times": {"this_property": ["Our DFT code, r²SCAN single point with Bader charges (14 atoms, 256 k-points): 16 s on 4 vCPUs (AMD EPYC)."]}}